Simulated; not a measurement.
{"series": "Core levels after adsorption of the methylaluminium chlorides on α-cristobalite SiO₂(101) with 2.4 OSiMe₃ and 2.4 OH per nm²", "what_changes": "the number of Cl", "about": "These values are gathered from the members' own records, and the series may have further members that aren't given here. A pair of members is compared in the methods that have both. The methods disagree on it if two put it in opposite orders, each by more than any stated margin, and it's otherwise too close to tell if one is within that margin. Signs are counted likewise. A percentage is null where the mean size is within the margin. Agreement between methods doesn't show that they're right.", "quantities": [{"quantity": "Al 2p3/2 binding energy from the clean face's vacuum level, in eV", "methods_and_checks": ["Plane-wave PAW DFT in VASP 6.6.1, as the difference of total energies with and without a core hole, corrected on a surface for the hole's periodic images. Each functional takes the same structure, which r²SCAN+rVV10 in our DFT code relaxed, mostly from a learned potential's proposal. Each element's binding energies are tied to one measured line, so the functionals' agreement on their size shows little, and it's their changes between members that test them. The runs have a frozen core, and on our test molecules r²SCAN's 2p shifts of Al, Si, P and S were on average 6 to 7% larger than all-electron PySCF's, by up to 0.6 eV, and some metals' were off by as large a share or more. A small shift whose initial- and final-state parts nearly cancel can be off by a larger one. A member with unlike atoms of an element gives the sort that its note names. Unless the quantity names an element, that atom can be of another element from one member to the next, as the one that binds comes first. Outside metals each face has its own zero, its vacuum level, so a change of binding energy between faces includes that of their potentials, and spectra wouldn't show it as it stands. Members can differ in their site and coverage, and their own records have the known errors."], "members": [{"member": "AlMe3", "note": "2p3/2 of Al in AlMe3, bonded to 3 C, and to O of the surface; its sort is unchecked against measurements", "r²SCAN": 77.24, "HSE06": 77.16, "PBEsol": 77.13}, {"member": "AlMe2Cl", "note": "2p3/2 of Al in AlMe2Cl, bonded to 2 C and Cl, and to O of the surface; its sort is unchecked against measurements", "r²SCAN": 78.37, "HSE06": 78.3, "PBEsol": 78.21}, {"member": "AlMeCl2", "note": "2p3/2 of Al in AlMeCl2, bonded to C and 2 Cl, and to O of the surface; its sort is unchecked against measurements", "r²SCAN": 79.41, "HSE06": 79.36, "PBEsol": 79.18}, {"member": "AlCl3", "note": "2p3/2 of Al in AlCl3, bonded to 3 Cl, and to O of the surface; its sort is unchecked against measurements", "r²SCAN": 80.33, "HSE06": 80.28, "PBEsol": 80.03}], "agreement": {"margin": 0.1, "all methods": {"on_each_member's_sign": {"agree": 4, "disagree": 0}, "on_each_pair's_order": {"agree": 6, "disagree": 0}}, "HSE06 against r²SCAN": {"on_each_member's_sign": {"agree": 4, "disagree": 0}, "on_each_pair's_order": {"agree": 6, "disagree": 0}, "mean_difference": -0.0625, "mean_absolute_difference_as_percent_of_the_mean_size": 0.1, "mean_absolute_difference_in_changes_between_members_as_percent_of_their_mean_size": 1.1}, "PBEsol against r²SCAN": {"on_each_member's_sign": {"agree": 4, "disagree": 0}, "on_each_pair's_order": {"agree": 6, "disagree": 0}, "mean_difference": -0.2, "mean_absolute_difference_as_percent_of_the_mean_size": 0.3, "mean_absolute_difference_in_changes_between_members_as_percent_of_their_mean_size": 6.2}}}, {"quantity": "shift of the named atom's line from the free molecule's, in eV", "methods_and_checks": ["Plane-wave PAW DFT in VASP 6.6.1, as the difference of total energies with and without a core hole, corrected on a surface for the hole's periodic images. Each functional takes the same structure, which r²SCAN+rVV10 in our DFT code relaxed, mostly from a learned potential's proposal. Each element's binding energies are tied to one measured line, so the functionals' agreement on their size shows little, and it's their changes between members that test them. The runs have a frozen core, and on our test molecules r²SCAN's 2p shifts of Al, Si, P and S were on average 6 to 7% larger than all-electron PySCF's, by up to 0.6 eV, and some metals' were off by as large a share or more. A small shift whose initial- and final-state parts nearly cancel can be off by a larger one. A member with unlike atoms of an element gives the sort that its note names. Unless the quantity names an element, that atom can be of another element from one member to the next, as the one that binds comes first. Outside metals each face has its own zero, its vacuum level, so a change of binding energy between faces includes that of their potentials, and spectra wouldn't show it as it stands. Members can differ in their site and coverage, and their own records have the known errors."], "members": [{"member": "AlMe3", "note": "2p3/2 of Al in AlMe3, bonded to 3 C, and to O of the surface; counted from free AlMe3's Al bonded to 3 C; its sort is unchecked against measurements", "r²SCAN": -2.1, "HSE06": -2.15, "PBEsol": -2.19}, {"member": "AlMe2Cl", "note": "2p3/2 of Al in AlMe2Cl, bonded to 2 C and Cl, and to O of the surface; counted from free AlMe2Cl's Al bonded to 2 C and Cl; its sort is unchecked against measurements", "r²SCAN": -2.08, "HSE06": -2.13, "PBEsol": -2.16}, {"member": "AlMeCl2", "note": "2p3/2 of Al in AlMeCl2, bonded to C and 2 Cl, and to O of the surface; counted from free AlMeCl2's Al bonded to C and 2 Cl; its sort is unchecked against measurements", "r²SCAN": -2.13, "HSE06": -2.18, "PBEsol": -2.2}, {"member": "AlCl3", "note": "2p3/2 of Al in AlCl3, bonded to 3 Cl, and to O of the surface; counted from free AlCl3's Al bonded to 3 Cl; its sort is unchecked against measurements", "r²SCAN": -2.31, "HSE06": -2.36, "PBEsol": -2.38}], "agreement": {"margin": 0.1, "all methods": {"on_each_member's_sign": {"agree": 4, "disagree": 0}, "on_each_pair's_order": {"agree": 3, "disagree": 0, "too_close_to_tell": 3}}, "HSE06 against r²SCAN": {"on_each_member's_sign": {"agree": 4, "disagree": 0}, "on_each_pair's_order": {"agree": 3, "disagree": 0, "too_close_to_tell": 3}, "mean_difference": -0.05, "mean_absolute_difference_as_percent_of_the_mean_size": 2.3, "mean_absolute_difference_in_changes_between_members_as_percent_of_their_mean_size": 0.0}, "PBEsol against r²SCAN": {"on_each_member's_sign": {"agree": 4, "disagree": 0}, "on_each_pair's_order": {"agree": 3, "disagree": 0, "too_close_to_tell": 3}, "mean_difference": -0.0775, "mean_absolute_difference_as_percent_of_the_mean_size": 3.6, "mean_absolute_difference_in_changes_between_members_as_percent_of_their_mean_size": 9.7}}}, {"quantity": "C 1s binding energy from the clean face's vacuum level, in eV", "methods_and_checks": ["Plane-wave PAW DFT in VASP 6.6.1, as the difference of total energies with and without a core hole, corrected on a surface for the hole's periodic images. Each functional takes the same structure, which r²SCAN+rVV10 in our DFT code relaxed, mostly from a learned potential's proposal. Each element's binding energies are tied to one measured line, so the functionals' agreement on their size shows little, and it's their changes between members that test them. The runs have a frozen core, and on our test molecules r²SCAN's 2p shifts of Al, Si, P and S were on average 6 to 7% larger than all-electron PySCF's, by up to 0.6 eV, and some metals' were off by as large a share or more. A small shift whose initial- and final-state parts nearly cancel can be off by a larger one. A member with unlike atoms of an element gives the sort that its note names. Unless the quantity names an element, that atom can be of another element from one member to the next, as the one that binds comes first. Outside metals each face has its own zero, its vacuum level, so a change of binding energy between faces includes that of their potentials, and spectra wouldn't show it as it stands. Members can differ in their site and coverage, and their own records have the known errors."], "members": [{"member": "AlMe3", "note": "1s of C in AlMe3, bonded to 3 H and Al; its sort is unchecked against measurements", "r²SCAN": 287.68, "HSE06": 287.7, "PBEsol": 287.74}, {"member": "AlMe2Cl", "note": "1s of C in AlMe2Cl, bonded to 3 H and Al; its sort is unchecked against measurements", "r²SCAN": 288.03, "HSE06": 288.06, "PBEsol": 288.09}, {"member": "AlMeCl2", "note": "1s of C in AlMeCl2, bonded to 3 H and Al; its sort is unchecked against measurements", "r²SCAN": 288.32, "HSE06": 288.36, "PBEsol": 288.38}], "agreement": {"margin": 0.1, "all methods": {"on_each_member's_sign": {"agree": 3, "disagree": 0}, "on_each_pair's_order": {"agree": 3, "disagree": 0}}, "HSE06 against r²SCAN": {"on_each_member's_sign": {"agree": 3, "disagree": 0}, "on_each_pair's_order": {"agree": 3, "disagree": 0}, "mean_difference": 0.03, "mean_absolute_difference_as_percent_of_the_mean_size": 0.0, "mean_absolute_difference_in_changes_between_members_as_percent_of_their_mean_size": 3.1}, "PBEsol against r²SCAN": {"on_each_member's_sign": {"agree": 3, "disagree": 0}, "on_each_pair's_order": {"agree": 3, "disagree": 0}, "mean_difference": 0.06, "mean_absolute_difference_as_percent_of_the_mean_size": 0.0, "mean_absolute_difference_in_changes_between_members_as_percent_of_their_mean_size": 0.0}}}, {"quantity": "shift from the substrate's own line, of a surface atom that the species has changed, in eV", "methods_and_checks": ["Plane-wave PAW DFT in VASP 6.6.1, as the difference of total energies with and without a core hole, corrected on a surface for the hole's periodic images. Each functional takes the same structure, which r²SCAN+rVV10 in our DFT code relaxed, mostly from a learned potential's proposal. Each element's binding energies are tied to one measured line, so the functionals' agreement on their size shows little, and it's their changes between members that test them. The runs have a frozen core, and on our test molecules r²SCAN's 2p shifts of Al, Si, P and S were on average 6 to 7% larger than all-electron PySCF's, by up to 0.6 eV, and some metals' were off by as large a share or more. A small shift whose initial- and final-state parts nearly cancel can be off by a larger one. A member with unlike atoms of an element gives the sort that its note names. Unless the quantity names an element, that atom can be of another element from one member to the next, as the one that binds comes first. Outside metals each face has its own zero, its vacuum level, so a change of binding energy between faces includes that of their potentials, and spectra wouldn't show it as it stands. Members can differ in their site and coverage, and their own records have the known errors."], "members": [{"member": "AlMe3", "note": "1s of surface O bonded to H and Si, and to Al of the species; its sort is unchecked against measurements", "r²SCAN": 1.62, "HSE06": 1.61, "PBEsol": 1.51}, {"member": "AlMe2Cl", "note": "1s of surface O bonded to H and Si, and to Al of the species; its sort is unchecked against measurements", "r²SCAN": 1.92, "HSE06": 1.92, "PBEsol": 1.81}, {"member": "AlMeCl2", "note": "1s of surface O bonded to H and Si, and to Al of the species; its sort is unchecked against measurements", "r²SCAN": 2.21, "HSE06": 2.21, "PBEsol": 2.09}, {"member": "AlCl3", "note": "1s of surface O bonded to H and Si, and to Al of the species; its sort is unchecked against measurements", "r²SCAN": 2.43, "HSE06": 2.44, "PBEsol": 2.29}], "agreement": {"margin": 0.1, "all methods": {"on_each_member's_sign": {"agree": 4, "disagree": 0}, "on_each_pair's_order": {"agree": 6, "disagree": 0}}, "HSE06 against r²SCAN": {"on_each_member's_sign": {"agree": 4, "disagree": 0}, "on_each_pair's_order": {"agree": 6, "disagree": 0}, "mean_difference": 0.0, "mean_absolute_difference_as_percent_of_the_mean_size": 0.2, "mean_absolute_difference_in_changes_between_members_as_percent_of_their_mean_size": 2.2}, "PBEsol against r²SCAN": {"on_each_member's_sign": {"agree": 4, "disagree": 0}, "on_each_pair's_order": {"agree": 6, "disagree": 0}, "mean_difference": -0.12, "mean_absolute_difference_as_percent_of_the_mean_size": 5.9, "mean_absolute_difference_in_changes_between_members_as_percent_of_their_mean_size": 3.7}}}, {"quantity": "Cl 2p3/2 binding energy from the clean face's vacuum level, in eV", "methods_and_checks": ["Plane-wave PAW DFT in VASP 6.6.1, as the difference of total energies with and without a core hole, corrected on a surface for the hole's periodic images. Each functional takes the same structure, which r²SCAN+rVV10 in our DFT code relaxed, mostly from a learned potential's proposal. Each element's binding energies are tied to one measured line, so the functionals' agreement on their size shows little, and it's their changes between members that test them. The runs have a frozen core, and on our test molecules r²SCAN's 2p shifts of Al, Si, P and S were on average 6 to 7% larger than all-electron PySCF's, by up to 0.6 eV, and some metals' were off by as large a share or more. A small shift whose initial- and final-state parts nearly cancel can be off by a larger one. A member with unlike atoms of an element gives the sort that its note names. Unless the quantity names an element, that atom can be of another element from one member to the next, as the one that binds comes first. Outside metals each face has its own zero, its vacuum level, so a change of binding energy between faces includes that of their potentials, and spectra wouldn't show it as it stands. Members can differ in their site and coverage, and their own records have the known errors."], "members": [{"member": "AlMe2Cl", "note": "2p3/2 of Cl in AlMe2Cl, bonded to Al; its sort is unchecked against measurements", "r²SCAN": 203.25, "HSE06": 203.19, "PBEsol": 203.23}, {"member": "AlMeCl2", "note": "2p3/2 of Cl in AlMeCl2, bonded to Al; its sort is unchecked against measurements", "r²SCAN": 203.64, "HSE06": 203.59, "PBEsol": 203.61}, {"member": "AlCl3", "note": "2p3/2 of Cl in AlCl3, bonded to Al; its sort is unchecked against measurements", "r²SCAN": 204.16, "HSE06": 204.13, "PBEsol": 204.14}], "agreement": {"margin": 0.1, "all methods": {"on_each_member's_sign": {"agree": 3, "disagree": 0}, "on_each_pair's_order": {"agree": 3, "disagree": 0}}, "HSE06 against r²SCAN": {"on_each_member's_sign": {"agree": 3, "disagree": 0}, "on_each_pair's_order": {"agree": 3, "disagree": 0}, "mean_difference": -0.0467, "mean_absolute_difference_as_percent_of_the_mean_size": 0.0, "mean_absolute_difference_in_changes_between_members_as_percent_of_their_mean_size": 3.3}, "PBEsol against r²SCAN": {"on_each_member's_sign": {"agree": 3, "disagree": 0}, "on_each_pair's_order": {"agree": 3, "disagree": 0}, "mean_difference": -0.0233, "mean_absolute_difference_as_percent_of_the_mean_size": 0.0, "mean_absolute_difference_in_changes_between_members_as_percent_of_their_mean_size": 1.1}}}]}